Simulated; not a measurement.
{"formula": "Sr2ZnNbO6", "space_group": "R-3", "property": "magnetic ground state among collinear orders", "method": {"name": "r²SCAN", "program": "dft", "known_error": "On oxides and halides that come out as metals without a U in our tests, it told rightly whether a magnet has a net moment or is an antiferromagnet in 25 of 44, and gave moments to 32 of 38 that have no magnetic order. Its competing phases and elements may have used any of our builds. Put on one zero, their energies agreed within 0.13 meV per atom in nine of ten, but about one magnetic run in fifty ended in another state."}, "notes": ["The moments are spins alone, and a site's is that within a sphere whose radius is about 0.4 of its atom's shortest bond.", "Without a U, r²SCAN can turn an insulating oxide or halide with moments into a metal.", "r²SCAN can give a metal moments that are too large, or that the real one lacks, and can choose the wrong order."], "caution": "Some of these results are doubtful; see the notes after them.", "values": {"magnetic_order": "ferromagnetic", "kind_of_order_is_decided_in_this_method": true, "net_moment_μB_per_formula_unit": 1.0, "magnetisation_T": 0.093, "site_moments_μB": {"Zn": 0.15, "O": 0.14}, "spin_polarisation_at_fermi_level_percent": -86, "whole_band_gap_of_the_insulating_spin_eV": 4.23, "list_of_orders": [{"order": "parallel spins", "energy_meV_per_magnetic_atom": -51}, {"order": "weak moments", "energy_meV_per_magnetic_atom": -41}, {"order": "no moments", "energy_meV_per_magnetic_atom": 0}]}, "structure": {"cell": {"a": 5.64, "c": 13.671}, "sites": [["Sr", "6c", 0, 0, 0.2495], ["Zn", "3a", 0, 0, 0], ["Nb", "3b", 0, 0, 0.5], ["O", "18f", 0.0053, 0.4607, 0.2491]], "relaxed_in": "r²SCAN", "starting_structure": "a calculated one from the Open Quantum Materials Database"}, "ground_state": {"method": "r²SCAN", "program": "dft", "energy_above_hull_meV_per_atom": 69}, "notes_on_the_results": {"notes": ["By their coarse meshes of k-points, the list's energies can be several meV off.", "The polarisation is averaged over about 0.1 eV, and is negative since it favours the minority spin.", "This is the lowest state found from six collinear starts. The list's distances and energies, per Zn, are from rougher runs with fewer k-points, on the structure relaxed from parallel spins. With the full k-points, and relaxed only where that promised a gain, the best other state lies 11.6 meV per Zn higher. The list leaves out further states, from −23 up.", "It is a half-metal, with its gap in the majority spin. The polarisation's average reaches an edge of that gap, so the polarisation isn't a half-metal's 100% in the other spin, and the crystal may only be near one."]}}